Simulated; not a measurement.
{"material": "Pm-3m ScRh₃(100) on P4/mmm Ba₂Nb₅O₉(001)", "family": "joints between two conductors", "design": {"substrate": "Ba2Nb5O9", "film": "ScRh3", "fit": 1}, "method": "One abrupt interface between two stoichiometric slabs in vacuum, at 0 K, with the film strained to the substrate. Indices are on the axes of each space group's standard setting. Each crystal was relaxed beforehand in r²SCAN+rVV10 in VASP. The learned potential PET-MAD ranked its faces and endings, and with D3 chose the arrangement, and but for magnetic metals and some other magnets set the film's thinning and inner displacements and each slab's far face, which DFT holds as they are. r²SCAN+rVV10 in our DFT code (PAW, 480 eV, dipole correction) relaxed up to 6 Å on each side of the interface, and the same atoms of each slab alone, for up to three pairs of endings. The values are those of the pair with the highest work of separation less the cost of its two cuts, which is the potential's less what the bare slabs gain in DFT.", "check_against_measurements": {"summary": "The works were compared with published values for 30 pairs. The 6 pairs of solid elements, whose values rest on estimated surface energies, were 0.27 J/m² off (root mean square), but the 24 of a metal on a carbide, nitride or boride, mostly measured as liquid drops and then raised by 28% (the median by which the solid metals' calculated surface energies exceed their liquids' measured surface tensions), were 1.3 J/m² too high on average, and their differences hardly beat predicting none (1.15 against 1.26 J/m²). The work functions of 41 faces, nearly all of elements, were 0.31 eV off, and 0.11 eV too low on average. Works between other compounds, and the distance, are unchecked. About a fifth of the library was added after this comparison: most of its magnets, ordered alloys and semimetals, every crystal of over 24 atoms, and those with Pr, Nd or a noble gas.", "properties": {"work of separation": {"bar": "missed, with an error in a change of 1.18 J/m², against a bar of 0.45 and 1.44 for predicting no change", "least_change_taken_as_resolved": "1.45 J/m²"}, "contact potential": {"bar": "missed, with an error in a change of 0.41 eV, against a bar of 0.30 and 0.82 for predicting no change", "least_change_taken_as_resolved": "0.45 eV"}}}, "warnings": ["Nothing tests how far the two crystals would react in time, or whether this interface could be grown. Other faces, endings or oxygen contents can give very different values."], "substrate": {"formula": "Ba2Nb5O9", "space_group": "P4/mmm", "lattice_lengths_A": [4.168, 4.168, 12.203], "face": "(001)", "cells_in_the_ending": 1, "outer_planes_before_relaxing": "NbO₂, Nb₂O at 2.1 Å", "on_the_relaxed_bare_face": "each element's outermost atom lies at a depth of 0.0 Å for O, 0.1 Å for Nb and 6.1 Å for Ba", "bare_work_function_eV": 3.1}, "film": {"formula": "ScRh3", "space_group": "Pm-3m", "lattice_lengths_A": [3.891, 3.891, 3.891], "face": "(100)", "cells_in_the_ending": 1, "outer_planes_before_relaxing": "Rh₂, ScRh at 1.9 Å", "on_the_relaxed_bare_face": "each element's outermost atom lies at a depth of 0.0 Å for Rh and 2.0 Å for Sc", "note": "The lattice lengths are the unstrained crystal's, and the bare levels the strained film's.", "bare_work_function_eV": 5.04}, "fit": "5 cells of ScRh₃(100) on 4 of Ba₂Nb₅O₉(001), with [02-1] along [100], in 69.5 Å² and 124 atoms; the film is strained by −4.2% and −4.2% in the plane and +4.8% along its normal", "values": {"work_of_separation_J_per_m2": 2.14, "shortest_distance_across_A": 2.33, "contact_potential_eV": 1.94}, "standard_errors": {}, "definitions": {"work_of_separation_J_per_m2": "The energy to part the interface into two relaxed slabs, with the film still strained.", "shortest_distance_across_A": "The shortest distance between an atom of the substrate and one of the film.", "contact_potential_eV": "The film's work function less the substrate's, on the bare faces that join."}, "search": ["the learned potential PET-MAD, with D3's dispersion, relaxed 32 placings of 4 pairs of endings, and has a work of separation of 2.17 J/m² for this one", "Ba₂Nb₅O₉ ends, before relaxing and in one cell of its face, in NbO₂, Nb₂O at 2.1 Å", "ScRh₃ ends, before relaxing and in one cell of its face, in Rh₂, ScRh at 1.9 Å"], "other_endings": ["in the same DFT with ScRh₃ ending in ScRh, Rh₂ at 1.9 Å, which ranks 0.18 J/m² behind: contact potential +1.36 eV and work of separation 1.94 J/m², with a bare work function of 4.45 eV for ScRh₃ and Sc–O nearest across (its joined cell's furthest atom, of Sc, moved 1.42 Å; less sure, for a rearranged joined cell and the start of a reaction or of mixing)", "in the same DFT with Ba₂Nb₅O₉ ending in BaO, NbO₂ at 2.1 Å, which ranks 0.55 J/m² behind: contact potential +3.00 eV and work of separation 1.60 J/m², with a bare work function of 2.04 eV for Ba₂Nb₅O₉ and Rh–O nearest across (its joined cell's furthest atom, of Ba, moved 0.13 Å)"], "bonding": "shortest distance across 2.33 Å (Rh–Nb, the film's atom first); contacts within 1.17 times their covalent radii and 0.7 Å of both atoms' shortest: Rh–Nb 14.4 per nm² at 2.33–2.72 Å", "structure": {"cell_A": [[8.336, 0.0, 0.0], [0.0, 8.336, 0.0], [0.0, 0.0, 35.84]], "symbols": "Ba O Nb O O O Ba O O Nb Nb Nb O Nb O O Ba O Nb O O O Ba O O Nb Nb Nb O Nb O O Ba O Nb O O O Ba O O Nb Nb Nb O Nb O O Ba O Nb O O O Ba O O Nb Nb Nb O Nb O O Sc Rh Rh Rh Sc Rh Rh Rh Sc Rh Rh Rh Sc Rh Rh Rh Sc Rh Rh Rh Sc Rh Rh Rh Sc Rh Rh Rh Sc Rh Rh Rh Sc Rh Rh Rh Sc Rh Rh Rh Sc Rh Rh Rh Sc Rh Rh Rh Sc Rh Rh Rh Sc Rh Rh Rh Sc Rh Rh Rh", "substrate_atoms": 64, "positions_from_the_learned_potential_A": [[0.01, 8.33, 6.69], [2.08, 2.08, 6.56], [2.08, 2.08, 8.53], [8.34, 2.08, 8.52], [2.09, 8.33, 8.52], [2.08, 2.08, 10.51], [0.0, 8.34, 10.66], [8.33, 2.09, 12.54], [2.08, 8.33, 12.54], [2.09, 2.08, 12.7], [0.06, 2.09, 14.69], [2.08, 0.05, 14.69], [0.0, 8.34, 14.66], [2.09, 2.08, 16.83], [8.33, 2.11, 16.72], [2.06, 8.31, 16.71], [0.01, 4.17, 6.69], [2.08, 6.25, 6.56], [2.08, 6.25, 8.53], [8.34, 6.25, 8.52], [2.09, 4.16, 8.52], [2.08, 6.25, 10.51], [0.0, 4.17, 10.66], [0.01, 6.25, 12.54], [2.08, 4.17, 12.54], [2.09, 6.25, 12.69], [8.28, 6.25, 14.7], [2.09, 4.11, 14.7], [0.0, 4.17, 14.66], [2.09, 6.25, 17.27], [0.03, 6.22, 16.72], [2.13, 4.19, 16.72], [4.18, 8.33, 6.69], [6.25, 2.08, 6.56], [6.25, 2.08, 8.53], [4.17, 2.08, 8.52], [6.25, 8.33, 8.52], [6.25, 2.08, 10.51], [4.17, 8.34, 10.66], [4.17, 2.08, 12.54], [6.25, 0.0, 12.54], [6.25, 2.09, 12.68], [4.11, 2.08, 14.69], [6.26, 8.28, 14.69], [4.17, 0.0, 14.66], [6.25, 2.08, 17.19], [4.18, 2.04, 16.71], [6.28, 0.01, 16.71], [4.18, 4.17, 6.69], [6.25, 6.25, 6.56], [6.25, 6.25, 8.53], [4.17, 6.25, 8.52], [6.25, 4.16, 8.52], [6.25, 6.25, 10.51], [4.17, 4.17, 10.66], [4.16, 6.25, 12.54], [6.25, 4.16, 12.53], [6.26, 6.25, 12.7], [4.23, 6.26, 14.69], [6.25, 4.22, 14.69], [4.17, 4.17, 14.66], [6.25, 6.25, 16.83], [4.14, 6.28, 16.71], [6.22, 4.15, 16.71], [3.75, 2.92, 29.28], [2.92, 0.42, 29.24], [4.58, 1.26, 27.24], [2.08, 2.09, 27.24], [3.75, 2.92, 25.2], [2.91, 0.42, 25.23], [4.58, 1.25, 23.19], [2.08, 2.09, 23.17], [3.79, 2.91, 21.22], [2.9, 0.38, 21.16], [4.55, 1.29, 19.12], [2.08, 2.08, 19.27], [5.42, 7.92, 29.28], [4.59, 5.43, 29.24], [6.25, 6.26, 27.24], [3.75, 7.09, 27.24], [5.41, 7.93, 25.2], [4.58, 5.42, 25.23], [6.25, 6.26, 23.17], [3.74, 7.08, 23.19], [5.42, 7.97, 21.22], [4.54, 5.44, 21.16], [6.25, 6.26, 19.26], [3.78, 7.16, 19.12], [0.42, 1.26, 29.28], [7.92, 7.09, 29.24], [1.25, 7.92, 27.24], [7.08, 0.42, 27.24], [0.41, 1.26, 25.2], [7.91, 7.09, 25.23], [1.26, 7.92, 23.19], [7.09, 0.42, 23.19], [0.37, 1.27, 21.22], [7.96, 7.08, 21.16], [1.18, 7.95, 19.12], [7.06, 0.38, 19.12], [2.08, 6.26, 29.28], [1.25, 3.76, 29.24], [2.92, 4.59, 27.24], [0.41, 5.42, 27.24], [2.08, 6.26, 25.2], [1.25, 3.76, 25.23], [2.91, 4.6, 23.19], [0.42, 5.43, 23.19], [2.08, 6.26, 21.07], [1.26, 3.8, 21.16], [2.99, 4.56, 19.11], [0.38, 5.35, 19.11], [7.09, 4.59, 29.28], [6.25, 2.09, 29.24], [7.92, 2.92, 27.24], [5.42, 3.76, 27.24], [7.08, 4.59, 25.2], [6.25, 2.09, 25.23], [7.92, 2.93, 23.19], [5.41, 3.76, 23.18], [7.07, 4.55, 21.21], [6.25, 2.1, 21.11], [7.95, 2.89, 19.1], [5.45, 3.79, 19.12]], "relaxed_positions_A": [[0.01, 8.33, 6.69], [2.08, 2.08, 6.56], [2.08, 2.08, 8.53], [8.34, 2.08, 8.52], [2.09, 8.33, 8.52], [2.08, 2.08, 10.51], [0.0, 8.34, 10.66], [8.33, 2.08, 12.53], [2.08, 8.33, 12.52], [2.08, 2.08, 12.7], [0.01, 2.08, 14.67], [2.09, 0.0, 14.68], [0.0, 8.33, 14.69], [2.08, 2.08, 17.01], [8.34, 2.09, 16.69], [2.06, 8.33, 16.68], [0.01, 4.17, 6.69], [2.08, 6.25, 6.56], [2.08, 6.25, 8.53], [8.34, 6.25, 8.52], [2.09, 4.16, 8.52], [2.08, 6.25, 10.51], [0.0, 4.17, 10.66], [0.0, 6.25, 12.52], [2.09, 4.17, 12.52], [2.08, 6.25, 12.71], [8.33, 6.25, 14.68], [2.08, 4.16, 14.68], [-0.0, 4.17, 14.69], [2.08, 6.25, 17.28], [0.01, 6.23, 16.68], [2.1, 4.17, 16.68], [4.18, 8.33, 6.69], [6.25, 2.08, 6.56], [6.25, 2.08, 8.53], [4.17, 2.08, 8.52], [6.25, 8.33, 8.52], [6.25, 2.08, 10.51], [4.17, 8.34, 10.66], [4.17, 2.08, 12.52], [6.25, 0.0, 12.53], [6.25, 2.08, 12.71], [4.16, 2.08, 14.67], [6.25, 8.33, 14.67], [4.17, -0.0, 14.69], [6.25, 2.08, 17.22], [4.16, 2.08, 16.69], [6.26, -0.01, 16.69], [4.18, 4.17, 6.69], [6.25, 6.25, 6.56], [6.25, 6.25, 8.53], [4.17, 6.25, 8.52], [6.25, 4.16, 8.52], [6.25, 6.25, 10.51], [4.17, 4.17, 10.66], [4.17, 6.25, 12.52], [6.25, 4.16, 12.53], [6.25, 6.25, 12.7], [4.17, 6.25, 14.68], [6.25, 4.17, 14.67], [4.17, 4.16, 14.69], [6.25, 6.25, 17.01], [4.16, 6.27, 16.68], [6.25, 4.18, 16.69], [3.75, 2.91, 29.41], [2.92, 0.42, 29.37], [4.58, 1.25, 27.37], [2.08, 2.08, 27.37], [3.75, 2.92, 25.33], [2.91, 0.41, 25.36], [4.58, 1.25, 23.31], [2.08, 2.08, 23.29], [3.81, 2.91, 21.31], [2.88, 0.39, 21.28], [4.56, 1.26, 19.18], [2.08, 2.08, 19.34], [5.42, 7.92, 29.41], [4.59, 5.42, 29.37], [6.25, 6.25, 27.37], [3.75, 7.08, 27.37], [5.42, 7.92, 25.33], [4.58, 5.42, 25.36], [6.25, 6.25, 23.29], [3.74, 7.09, 23.32], [5.42, 7.98, 21.31], [4.56, 5.45, 21.28], [6.25, 6.25, 19.34], [3.73, 7.16, 19.23], [0.42, 1.25, 29.41], [7.92, 7.08, 29.37], [1.25, 7.92, 27.37], [7.09, 0.41, 27.37], [0.41, 1.25, 25.33], [7.92, 7.08, 25.36], [1.24, 7.91, 23.32], [7.08, 0.41, 23.31], [0.35, 1.25, 21.31], [7.94, 7.05, 21.28], [1.17, 7.9, 19.23], [7.07, 0.4, 19.18], [2.09, 6.25, 29.41], [1.25, 3.75, 29.37], [2.92, 4.58, 27.37], [0.42, 5.42, 27.37], [2.08, 6.25, 25.33], [1.25, 3.75, 25.36], [2.92, 4.59, 23.32], [0.42, 5.41, 23.32], [2.08, 6.25, 21.22], [1.28, 3.78, 21.28], [2.99, 4.6, 19.23], [0.43, 5.34, 19.23], [7.09, 4.58, 29.41], [6.25, 2.08, 29.37], [7.92, 2.92, 27.37], [5.42, 3.75, 27.37], [7.08, 4.58, 25.33], [6.25, 2.08, 25.36], [7.92, 2.91, 23.31], [5.42, 3.75, 23.31], [7.08, 4.52, 21.31], [6.25, 2.08, 21.23], [7.94, 2.9, 19.18], [5.43, 3.77, 19.18]], "largest_force_eV_per_A": 0.035}, "run_times": ["structure search with the learned potential PET-MAD and D3 (124 atoms): 335 s on 16 vCPUs (AMD EPYC).", "r²SCAN+rVV10 relaxation of a slab in our DFT code, 4 runs (64 to 124 atoms): 243 to 4,159 s each on 16 vCPUs (AMD EPYC).", "r²SCAN+rVV10 single point of a slab in our DFT code, 4 runs (64 to 124 atoms): 92 to 1,579 s each on 16 vCPUs (AMD EPYC, Intel Xeon).", "r²SCAN+rVV10 relaxation of a slab in our DFT code, 3 runs (60 to 124 atoms): 33 to 699 s each on 16 vCPUs (AMD EPYC).", "r²SCAN+rVV10 single point of a slab in our DFT code, 3 runs (60 to 124 atoms): 39 to 262 s each on 16 vCPUs (AMD EPYC, Intel Xeon)."]}